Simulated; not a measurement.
{"formula": "AgGaTe2", "space_group": "I-42d", "property": "surface energy and band edges", "of": {"face": "(0 0 1)", "termination": "half a plane of Te, with AgGa at 1.51 Å beneath it as cut"}, "method": {"name": "r²SCAN+rVV10 on a slab, with HSE06 for the band edges that are marked so", "program": "dft", "known_error": "In our tests on ten faces, ionisation energies were on average 0.4 eV off in HSE06 and 0.8 in r²SCAN, and up to 1.1 and 1.7 too low (MgO), and seven faces' affinities 0.3 and 0.4 eV off on average, and up to 0.9 and 1.2; the surface energy is untested."}, "notes": ["The band edges are the crystal's own, and leave out the face's states in the gap.", "The cut leaves half of one plane on each side, and a face that ends in a whole plane can have very different values.", "The cut breaks 5.0 Ag–Te (2.77 Å) and 5.0 Ga–Te (2.63 Å) bonds per nm², for the two new faces together.", "The slab is bare and stoichiometric. A learned potential (PET-OMat) chose its cut and starting positions, from which r²SCAN+rVV10 relaxed it, with its middle held. A reconstruction may have been missed.", "The remaining notes are on the crystal's structure and ground state.", "r²SCAN+rVV10 puts Cu's and Ag's filled d levels too high, so such a compound's gap is typically 0.6 to 1.1 eV too narrow, and can close.", "With spin–orbit coupling a gap in r²SCAN+rVV10 is usually too narrow, so it needn't be nearer the real one than the gap without."], "caution": "Some of these results are doubtful; see the notes after them.", "values": {"surface_energy_J_per_m2": 0.62, "ionisation_energy_eV": 4.78, "electron_affinity_eV": 4.0, "ionisation_energy_hse06_eV": 4.98, "electron_affinity_hse06_eV": 3.74, "gap_at_face_eV": 0.64, "empty_surface_states_below_conduction_bottom_eV": 0.14, "tensile_surface_stress_averaged_over_directions_N_per_m": 0.7, "outer_atoms_move_out_from_slab_middle_A": {"Te": {"least": -0.12, "greatest": 0.02}}}, "structure": {"cell": {"a": 6.327, "c": 12.05}, "sites": [["Ag", "4a", 0, 0, 0], ["Ga", "4b", 0, 0, 0.5], ["Te", "8d", 0.2684, 0.25, 0.125]], "relaxed_in": "r²SCAN+rVV10", "starting_structure": "a measured one from the Crystallography Open Database", "slab": {"atoms": 64, "thickness_A": 24.1, "surface_cell": {"a": 6.33, "b": 12.65, "gamma": 90.0}}}, "ground_state": {"method": "r²SCAN+rVV10", "program": "dft", "energy_above_hull_meV_per_atom": 0, "magnetic_order": "none"}, "notes_on_the_results": {"notes": ["Relaxing forms new Ag–Ga bonds of 2.74 Å.", "It moves Ga atoms by up to 1.9 Å, so the values are of a face that has rearranged, and may no longer end as it was cut.", "The values leave out spin–orbit coupling, which takes the crystal's gap from 0.78 to 0.60 eV, and can move both band edges.", "Another cut of this face, which the learned potential puts about as low or lower, wasn't calculated to the end or failed a check.", "The remaining notes are on the crystal's structure and ground state.", "Learned potentials relaxed some other structures of this formula and put them higher, and DFT didn't calculate them, so one may still be lower."]}, "run_times": {"this_property": ["The learned potential PET-OMat, first guess at the structure, which DFT may not use (8 atoms): 10 s on 4 vCPUs (AMD EPYC).", "The learned potential PET-OMat, screening and relaxations of candidate slabs, 3 runs (at most 128 atoms): from 48 s (1 face) to 4.2 min (13 faces) on 16 vCPUs (AMD EPYC), summing to 6.5 min.", "r²SCAN+rVV10 relaxation in a fixed cell, 6 runs (cell with vacuum): from 99 s (24 atoms, 9 k-points, 5 steps) to 28 min (48 atoms, 8 k-points, 7 steps) on 16 vCPUs, summing to 62 min.", "r²SCAN+rVV10 single point, 14 runs: from 31 s (24 atoms, 9 k-points, cell with vacuum) to 14 min (32 atoms, 81 k-points, cell with vacuum) on 16 vCPUs, summing to 37 min.", "r²SCAN+rVV10 single point, 3 runs (8 atoms): from 18 s (128 k-points) to 28 s (120 k-points) on 4 vCPUs (AMD EPYC), summing to 70 s.", "r²SCAN+rVV10 single point with band energies, 3 runs (cell with vacuum): from 2.3 min (32 atoms, 20 k-points, bands at 20 k-points) to 22 min (64 atoms, 15 k-points, bands at 17 k-points) on 16 vCPUs, summing to 32 min.", "r²SCAN+rVV10 single point with band energies (8 atoms, 75 k-points, bands at 1 k-point): 14 s on 4 vCPUs (AMD EPYC).", "HSE06 single point with band energies (8 atoms, 75 k-points, bands at 1 k-point): 34 s on 16 vCPUs (AMD EPYC).", "HSE06 single point, 3 runs: from 34 s (8 atoms, 75 k-points) to 20 min (24 atoms, 9 k-points, cell with vacuum) on 16 vCPUs, summing to 36 min.", "HSE06 single point (48 atoms, 6 k-points, cell with vacuum): 35 min on 32 vCPUs (AMD EPYC).", "Together these used 65 vCPU-hours.", "These runs were for 4 cuts of its faces together."]}}